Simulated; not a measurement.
{"formula": "NaLiIn2I4", "space_group": "P2/m", "property": "relaxed structure and formation energy", "method": {"name": "r²SCAN+rVV10", "program": "our DFT code"}, "notes": ["A learned potential took the relaxation's first steps, and DFT finished it. No distortion of lower symmetry was looked for, except any that an order of spins or orbitals brings, so the crystal may be unstable against one.", "The values with spin–orbit coupling rest on a further run, with no atom moved. All the others leave it out. In our tests on six compounds, our DFT code and VASP differed by 0.01 eV per atom on average in the coupling's effect on the formation energy.", "The hull is built from a list of measured and predicted phases of these elements, in the same method. Most of those were relaxed by a learned potential and then loosely by DFT, which in a few left the potential's cell as it was.", "A label such as In1 counts that element's sites, in the structure's order.", "The formation energy is relative to bcc Na, bcc Li, fcc In and solid I₂.", "Our list of phases has no other structure of this formula, so none was compared.", "The gap of a halide in r²SCAN+rVV10 is typically 25 to 35% too narrow, by our tests."], "values": {"formation_energy_eV_per_atom": -0.917, "energy_above_hull_meV_per_atom": 54, "cohesive_energy_eV_per_atom": 2.65, "band_gap_eV": 1.78, "gap_is_direct": false, "least_direct_gap_eV": 2.52, "density_g_per_cm3": 4.52, "volume_Å3_per_atom": 35.21, "magnetic_order": "none", "formation_energy_with_spin_orbit_eV_per_atom": -0.901, "band_gap_with_spin_orbit_eV": 1.69, "least_direct_gap_with_spin_orbit_eV": 2.43, "dimensions_of_bonding": 3, "is_polar": false, "nearest_neighbours_Å": {"Li–I": 3.08, "Na–I": 3.16, "In–I": 3.42}, "neighbours": {"Na": "6 I (4 at 3.16 and 2 at 3.17 Å) [NaI₆ octahedron, angles 86 to 94°]", "Li": "6 I (2 at 3.08 and 4 at 3.09 Å) [LiI₆ octahedron, angles 86 to 94°]", "In1": "6 I at 3.49 Å [InI₆ octahedron, angles 81 to 99°]", "In2": "6 I at 3.42 Å [InI₆ octahedron, angles 81 to 99°]", "I1": "2 Li at 3.09 Å, 1 Na at 3.17 Å and 3 In (1 at 3.42 and 2 at 3.49 Å)", "I2": "1 Li at 3.08 Å, 2 Na at 3.16 Å and 3 In (2 at 3.42 and 1 at 3.49 Å)"}, "lowest_mixture_of_other_formulas": [{"formula": "InI", "space_group": "Cmcm", "share_of_atoms": 0.5, "formation_energy_eV_per_atom": -0.522, "structure_is_from": "the Materials Project"}, {"formula": "LiI", "space_group": "Fm-3m", "share_of_atoms": 0.25, "formation_energy_eV_per_atom": -1.365, "structure_is_from": "the Materials Project"}, {"formula": "NaI", "space_group": "Fm-3m", "share_of_atoms": 0.25, "formation_energy_eV_per_atom": -1.472, "structure_is_from": "the Materials Project"}], "energy_above_that_mixture_meV_per_atom": 54}, "structure": {"cell": {"a": 7.85, "b": 4.521, "c": 8.351, "beta": 108.12}, "sites": [["Na", "1a", 0, 0, 0], ["Li", "1e", 0.5, 0.5, 0], ["In", "1f", 0, 0.5, 0.5], ["In", "1g", 0.5, 0, 0.5], ["I", "2m", 0.2699, 0, 0.7863], ["I", "2n", 0.2481, 0.5, 0.2179]], "relaxed_in": "r²SCAN+rVV10", "before_relaxation": {"source": "a calculated one from the Alexandria database", "space_group": "P2/m", "cell": {"a": 8.044, "b": 4.641, "c": 8.373, "beta": 108.53}, "sites": [["Na", "1a", 0, 0, 0], ["Li", "1e", 0.5, 0.5, 0], ["In", "1f", 0, 0.5, 0.5], ["In", "1g", 0.5, 0, 0.5], ["I", "2m", 0.2707, 0, 0.7857], ["I", "2n", 0.25, 0.5, 0.2184]]}}, "notes_on_the_results": {"notes": ["Through its 6 I, Na shares edges with 2 Na, 4 Li and 6 In, and corners with 6 In. Through its 6 I, Li shares edges with 4 Na, 2 Li and 6 In, and corners with 6 In. Through its 6 I, In1 shares edges with 4 Na, 2 Li and 6 In, and corners with 6 Li. Through its 6 I, In2 shares edges with 2 Na, 4 Li and 6 In, and corners with 6 Na.", "No moments survive from a start with parallel spins.", "The band gap is indirect, from the zone-boundary point k = (0, 0, 0.5) to the zone-boundary point k = (0.5, 0.5, −0.5). The least direct gap lies at the zone-boundary point k = (0, 0, 0.5). Here k is in the reciprocal axes of the conventional cell."], "on_the_method": {"known_error": "On compounds with a large volume per atom in our tests, it missed measured formation enthalpies by 0.06 eV per atom and volumes by 1.7% on average. Its competing phases and elements may have used any of our builds. Put on one zero, their energies agreed within 0.13 meV per atom in nine of ten, but about one magnetic run in fifty ended in another state."}}, "run_times": {"relaxation_and_ground_state": ["The learned potential PET-MAD, first guess at the structure, which DFT may not use (8 atoms): 11 s on 4 vCPUs (AMD EPYC).", "Our DFT code, r²SCAN+rVV10 single point, 2 runs (8 atoms): 8 s (24 k-points) and 18 s (32 k-points, spin-polarised) on 4 vCPUs (Intel Xeon).", "Our DFT code, r²SCAN+rVV10 relaxation (8 atoms, 32 k-points, 5 steps): 23 s on 4 vCPUs (Intel Xeon).", "Our DFT code, r²SCAN+rVV10 relaxation (8 atoms, 140 k-points, 2 steps): 15 s on 16 vCPUs (Intel Xeon).", "Our DFT code, r²SCAN+rVV10 single point with band energies (8 atoms, 32 k-points, bands at 97 k-points): 13 s on 16 vCPUs (Intel Xeon).", "Our DFT code, r²SCAN+rVV10 single point with band energies (8 atoms, 32 k-points, bands at 21 k-points): 13 s on 4 vCPUs (Intel Xeon).", "Our DFT code, r²SCAN+rVV10+SOC single point with band energies (8 atoms, 24 k-points, bands at 13 k-points): 6 s on 16 vCPUs (AMD EPYC).", "Together these used 14 vCPU-minutes."]}}